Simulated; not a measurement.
{"material": "amorphous Si₅₇Al₄₃ oxide", "nominal_atomic_percent": {"Al": 15.44, "O": 64.09, "Si": 20.47}, "how_its_cells_were_made": "The learned potential PET-MAD-S 1.6 cooled 6 melts of about 103 atoms (starting temperature 3900 to 4300 K) at 86 to 95 K/ps, with its pressure corrected to DFT's, to 45% of their starting temperature, and then to 300 K in a few ps. VASP, in r²SCAN+rVV10 without spin, then relaxed each glass's atoms and volume at 0 K. Springs kept the hot anions from pairing. So fast a quench leaves more disorder than a real glass has, and the composition may really crystallise or unmix.", "cell": "Number 4 of 6. One cell's values scatter about the glass's.", "atoms_in_the_cell": {"Al": 16, "O": 66, "Si": 21}, "structure": {"method": "A learned potential's quench, last relaxed in r²SCAN+rVV10 by our DFT code.", "cubic_cell_side_angstrom": 11.011, "positions_angstrom": {"Al": [[2.92, 2.58, 10.27], [1.45, 1.98, 5.51], [7.65, 9.13, 2.47], [3.09, 7.45, 0.7], [8.08, 4.88, 11.0], [1.95, 7.13, 6.36], [2.67, 5.74, 9.57], [9.84, 3.42, 1.57], [10.11, 8.35, 1.84], [0.51, 3.63, 10.17], [9.17, 0.38, 0.73], [10.47, 11.01, 6.5], [5.37, 3.23, 5.98], [0.05, 5.68, 4.95], [3.93, 2.38, 3.78], [10.65, 6.63, 10.1]], "O": [[1.05, 2.05, 9.46], [8.98, 1.84, 1.9], [6.68, 7.44, 9.01], [1.41, 10.19, 9.45], [6.37, 9.54, 1.44], [8.98, 11.0, 5.61], [2.44, 5.7, 7.31], [1.71, 3.32, 0.45], [1.63, 6.3, 4.45], [7.04, 5.61, 3.64], [5.02, 3.82, 4.31], [5.1, 5.08, 2.02], [9.63, 5.95, 4.07], [3.51, 1.02, 9.93], [2.17, 2.15, 3.93], [2.12, 8.5, 4.99], [10.66, 0.41, 10.93], [4.3, 3.33, 0.1], [7.43, 5.1, 7.97], [8.96, 6.08, 9.79], [10.73, 7.48, 0.54], [10.49, 0.37, 8.19], [3.75, 10.02, 1.12], [9.36, 3.93, 6.69], [7.92, 0.76, 10.64], [6.43, 10.85, 6.01], [7.35, 0.76, 3.72], [0.26, 3.19, 2.47], [3.98, 10.18, 5.38], [0.27, 3.99, 5.06], [4.57, 1.7, 5.48], [8.49, 7.51, 2.31], [9.95, 3.8, 10.89], [7.49, 9.26, 4.16], [8.29, 2.61, 8.64], [0.21, 8.25, 3.17], [6.99, 3.01, 6.34], [2.69, 7.66, 2.35], [2.38, 10.33, 3.32], [8.78, 4.93, 1.75], [8.93, 2.93, 4.22], [2.23, 8.36, 7.59], [9.13, 9.87, 1.71], [10.73, 1.75, 5.84], [8.81, 7.38, 7.48], [0.13, 6.73, 6.43], [5.38, 10.22, 10.02], [2.78, 3.96, 9.06], [4.4, 1.03, 2.78], [1.48, 0.11, 5.75], [2.24, 2.95, 6.68], [10.63, 9.24, 6.54], [6.63, 5.93, 0.02], [5.97, 1.69, 9.21], [4.81, 7.91, 0.14], [4.38, 6.16, 9.34], [2.22, 7.68, 10.14], [4.53, 4.16, 7.09], [3.06, 5.67, 0.49], [3.12, 3.61, 2.42], [0.82, 5.37, 9.73], [4.49, 0.18, 7.7], [6.84, 3.13, 2.7], [2.11, 1.17, 1.53], [7.32, 3.35, 10.88], [11.01, 7.9, 8.8]], "Si": [[3.89, 4.41, 1.16], [1.65, 7.7, 3.55], [7.62, 10.66, 4.93], [1.56, 8.68, 8.99], [0.37, 0.52, 9.49], [4.9, 0.22, 6.16], [2.98, 4.14, 7.42], [7.38, 2.08, 9.91], [3.2, 0.15, 2.18], [7.96, 3.63, 7.45], [5.16, 9.55, 0.44], [5.63, 6.75, 10.1], [8.49, 6.01, 2.99], [4.84, 0.54, 9.24], [7.99, 2.11, 3.2], [9.99, 3.12, 5.44], [1.73, 2.69, 2.09], [6.03, 4.45, 3.15], [10.31, 7.9, 7.24], [7.93, 6.52, 8.53], [2.45, 10.13, 4.92]]}}, "density": {"method": "The volume that VASP's r²SCAN+rVV10 gave after the learned potential's quench.", "known_error": "It was 4% from the measured density (root mean square) in 45 oxide glasses and dense films.", "g_per_cm3": 2.58}, "thermal_conductivity": {"method": "Calculated by the harmonic theory of Allen and Feldman, in r²SCAN+rVV10 without spin, by our plane-wave PAW DFT code. That relaxed the cell's atoms again at its volume, to 0.003 eV/Å, and found its force constants by perturbation theory, at 500 eV and Γ. They were interpolated to 4×4×4 wavevectors, with the long-ranged forces of the Born charges. A mode's diffusivity sums its couplings to the others by the heat flux, and we gave that sum's delta function a Gaussian's standard deviation of 1.4 meV, which is four spacings of the lower half of the modes. The modes have Bose–Einstein statistics, and the structure is frozen at every temperature. Anharmonicity, the long free paths of sound waves, any electrons' heat and a film's interfaces are left out.", "known_error": "It usually reads low, and it failed its check on films. For about 55 bulk oxide glasses at room temperature, it gave a median 0.8 of the measured value, and 0.65 to 1.1 for eight in ten. About a quarter of those were measured as diffusivities, which we multiplied by our own heat capacities. For 19 oxide and nitride films the median was 0.8 too, but that range was 0.5 to 1.6, and it predicted the changes between one laboratory's films no better than assuming none. In–Zn and In–Ga–Zn oxides read 0.45 to 0.75, and no oxide of Hf or Zr could be checked. Other temperatures are nearly unchecked, and the cold values can be much lower still, as Si₃N₄'s was at 100 K.", "at_300_k_w_per_m_k": 1.07, "along_x_y_and_z_at_300_k_w_per_m_k": [1.1, 1.02, 1.09], "by_temperature_w_per_m_k": {"100 K": 0.487, "150 K": 0.709, "200 K": 0.868, "250 K": 0.984, "300 K": 1.07, "400 K": 1.18, "500 K": 1.25, "600 K": 1.3}}, "dielectric_response": {"method": "Perturbation theory in r²SCAN+rVV10 by our DFT code, on a shifted 2×2×2 mesh, with the ions' part from the harmonic modes at Γ. One soft mode can dominate that part in a cell.", "known_error": "These weren't themselves checked against measurements. In 356 oxide cells both constants were a median 2% above those of a method in VASP, whose static constant erred by about 25% against measured oxides. That one was 1.6 to 1.8 times too high for five of nine films with much La or Zr, and only 0.4 to 0.6 of the four highest measured constants, those of Nb₂O₅, SrTa₂O₆, LaLuO₃ and a bismuth borate.", "electronic_dielectric_constant": 2.4, "static_dielectric_constant": 5.78, "mean_born_charges_e": {"Al": 2.75, "O": -1.69, "Si": 3.2}}, "run_times": ["r²SCAN+rVV10 relaxation, perturbation theory with a field and Allen–Feldman sums in our DFT code (103 atoms): 404 s on 16 vCPUs (AMD EPYC)."]}